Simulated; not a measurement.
{"formula": "YOCl", "space_group": "P4/nmm", "property": "electric field gradients and quadrupole couplings", "method": {"name": "r²SCAN", "program": "dft", "known_error": "In our tests on 74 crystals, 83 quadrupole couplings of various elements lay typically 10% from the measured ones, and within 25% four times in five, though small ones can be far off."}, "notes": ["The gradients are for atoms at rest. Vzz is the tensor's principal value of largest size. A coupling is the size of eQVzz/h, for the isotope's tabulated quadrupole moment Q (Stone, IAEA, INDC(NDS)-0833, 2021).", "The remaining notes are on the crystal's structure and ground state.", "A real form can lie above another if it is made at high pressure or temperature. DFT can also misrank two forms, as r²SCAN puts rutile above anatase, and hcp Co above bcc.", "The gap in r²SCAN is typically 20 to 30% too narrow, by our tests."], "values": {"sites": {"Y": {"Vzz_1e21_V_per_m2": 6.39, "asymmetry": 0.0}, "O": {"Vzz_1e21_V_per_m2": 0.35, "asymmetry": 0.0, "isotope": "17O", "quadrupole_coupling_size_MHz": 0.215, "highest_NQR_line_MHz": 0.065}, "Cl": {"Vzz_1e21_V_per_m2": -0.8, "asymmetry": 0.0, "Vzz_axis": "along c (towards a neighbouring Y)", "isotope": "35Cl", "quadrupole_coupling_size_MHz": 1.57, "highest_NQR_line_MHz": 0.786}}}, "structure": {"origin_choice": 2, "cell": {"a": 3.888, "c": 6.717}, "sites": [["Y", "2c", 0.25, 0.25, 0.166], ["O", "2a", 0.75, 0.25, 0], ["Cl", "2c", 0.25, 0.25, 0.6305]], "relaxed_in": "r²SCAN", "starting_structure": "a measured one from the Crystallography Open Database"}, "ground_state": {"method": "r²SCAN", "program": "dft", "energy_above_hull_meV_per_atom": 17, "magnetic_order": "none"}, "notes_on_the_results": {"notes": ["By Löwdin's projections, Cl's p orbital along the axis of Vzz holds 1.84 electrons, and the two across it 1.84 each on average. These counts move charge from anions to cations, so they compare only between sites with like neighbours, and to about 0.03 electron. In our tests an imbalance of under 0.2 electron followed the gradient poorly.", "The remaining notes are on the crystal's structure and ground state.", "The crystal lies 17 meV per atom above another structure of this formula, one from the Materials Project in space group R-3m."]}, "run_times": {"this_property": ["r²SCAN single point with electric field gradients (6 atoms, 384 k-points): 6 s on 4 vCPUs (AMD EPYC).", "r²SCAN single point (6 atoms, 384 k-points): 6 s on 4 vCPUs (AMD EPYC).", "Together these used 48 vCPU-seconds."]}}